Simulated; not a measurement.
{"formula": "La10Bi3Te3", "space_group": "P-62m", "property": "orbital make-up of the electronic states", "method": {"name": "r²SCAN+rVV10, with Löwdin's projections of the states", "program": "our DFT code", "known_error": "In our tests on 61 crystals, our DFT code and VASP agreed within 0.05 eV on a centre and 1 point on a share nine times in ten, but another choice of orbitals often changes a share by 10 to 60% of itself, and typically moves a centre by 0.1 eV, or by 0.3 for an early metal's d and 0.7 for a metal's p."}, "notes": ["Our DFT code projects the states on free atoms' orbitals, made orthogonal by Löwdin's method, and our own script averages over energy, so counts and shares are approximate.", "A shell's centre is the mean energy of the middle 80% of its filled states, over all its element's atoms, and its marks are the means around their 10% and 90% points. Its count includes its share of the bonds, so a formally empty shell has one too.", "Energies are from the Fermi level, and states are counted down to −12 eV, or −17 for La 5d, Bi 6s, Bi 6p, Te 5s and Te 5p. A shell may have gaps between its marks, so its centre is a mean and needn't be a level. Weight in a distant band can pull a mark far out, and the centre too.", "Densities of states are of both spins, and are converged to about 5%, except beside narrow peaks and in dips. Those at the Fermi level are averaged over about 0.1 eV, so beside a steep edge they take in its tail.", "The rest of the states lies in shells that aren't named, such as most elements' outer s, or in no orbital, as between the atoms. Most metals' empty p shells aren't projected on, so their neighbours' counts and shares take in part of that weight.", "The d shell of La is wide enough to take in part of the neighbours' states, so its weight in the filled states and at the Fermi level can be too high.", "The f shell of La is empty in the free atom, so its count is mixed in from other states, and its weight in the filled states and at the Fermi level depends much on the projection.", "These states are calculated without spin–orbit coupling, which would split Bi 6p and Te 5p."], "structure": {"cell": {"a": 9.613, "c": 6.589}, "sites": [["La", "3f", 0.257, 0, 0], ["La", "3g", 0.743, 0, 0.5], ["La", "4h", "1/3", "2/3", 0.2516], ["Bi", "3f", 0.6159, 0, 0], ["Te", "3g", 0.3815, 0, 0.5]], "relaxed_in": "r²SCAN+rVV10", "starting_structure": "a calculated one from the Alexandria database"}, "values": {"filled_shells": {"La 5d": {"electrons_per_atom": 2.3, "centre_eV": -1.63, "lower_mark_eV": -6.0, "upper_mark_eV": -0.2}, "La 4f": {"electrons_per_atom": 0.1, "centre_eV": -1.6, "lower_mark_eV": -4.1, "upper_mark_eV": -0.1}, "Bi 6s": {"electrons_per_atom": 1.5, "centre_eV": -10.94, "lower_mark_eV": -11.1, "upper_mark_eV": -10.8}, "Bi 6p": {"electrons_per_atom": 3.5, "centre_eV": -2.48, "lower_mark_eV": -3.7, "upper_mark_eV": -1.9}, "Te 5s": {"electrons_per_atom": 1.6, "centre_eV": -12.1, "lower_mark_eV": -12.3, "upper_mark_eV": -11.8}, "Te 5p": {"electrons_per_atom": 4.2, "centre_eV": -4.0, "lower_mark_eV": -4.5, "upper_mark_eV": -2.7}}, "states_at_the_fermi_level_per_eV_per_atom": 0.69, "mean_states_per_eV_per_atom_in_ranges_from_the_fermi_level": {"−1.5 to 0 eV": 0.62, "−0.3 to 0 eV": 1.04, "0 to 0.3 eV": 0.53, "0 to 1.5 eV": 1.26}, "shares_at_the_fermi_level_percent": {"La 5d": 81, "La 4f": 8, "Bi 6p": 2, "Te 5p": 2, "the rest": 7}, "states_at_the_fermi_level_per_eV_per_atom_of_its_element": {"La 5d": 0.89, "La 4f": 0.091, "Bi 6s": 0.004, "Bi 6p": 0.085, "Te 5s": 0.005, "Te 5p": 0.055}}, "ground_state": {"method": "r²SCAN+rVV10", "program": "our DFT code", "energy_above_hull_meV_per_atom": 35, "magnetic_order": "none"}, "notes_on_the_results": {"notes": ["Within 1.5 eV of the Fermi level the density of states, per eV and atom and averaged over about 0.1 eV, is highest (3.54) at the upper end of that range. Unaveraged, it is under 0.002, as in a gap or a very light band, from about −1.58 to −0.98 eV."]}, "run_times": {"this_property": ["Our DFT code, r²SCAN+rVV10 single point with density of states (16 atoms, 150 k-points, 640-point k-mesh for the density of states): 87 s on 16 vCPUs (AMD EPYC)."]}}